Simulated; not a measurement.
{"formula": "Nb4GeC2As", "space_group": "P-6m2", "property": "relaxed structure and formation energy", "method": {"name": "r²SCAN", "program": "dft", "known_error": "On alloys and other crystals with few anions or none in our tests, it missed measured formation enthalpies by 0.05 eV per atom and volumes by 1.5% on average. Its competing phases and elements may have used any of our builds. Put on one zero, their energies agreed within 0.13 meV per atom in nine of ten, but about one magnetic run in fifty ended in another state."}, "notes": ["A learned potential took the relaxation's first steps, and DFT finished it. No distortion of lower symmetry was looked for, except any that an order of spins or orbitals brings, so the crystal may be unstable against one.", "The hull is built from a list of measured and predicted phases of these elements, in the same method. Most of those were relaxed by a learned potential and then loosely by DFT, which in a few left the potential's cell as it was.", "In our tests the cohesive energies of 22 transition metals missed by 0.4 eV per atom on average, and a compound carries its elements' errors in proportion.", "The states at the Fermi level are averaged over about 0.1 eV.", "A label such as Nb1 counts that element's sites, in the structure's order.", "Our list of phases has no other structure of this formula, so none was compared."], "values": {"formation_energy_eV_per_atom": -0.672, "energy_above_hull_meV_per_atom": 3, "cohesive_energy_eV_per_atom": 6.64, "band_gap_eV": 0.0, "states_at_fermi_level_per_eV_per_atom": 0.34, "unenhanced_sommerfeld_coefficient_mJ_per_K2_per_mol_of_atoms": 0.8, "density_g_per_cm3": 7.85, "volume_Å3_per_atom": 14.36, "magnetic_order": "none", "dimensions_of_bonding": 3, "is_polar": false, "nearest_neighbours_Å": {"Nb–C": 2.22, "Nb–As": 2.66, "Nb–Ge": 2.71}, "neighbours": {"Nb1": "3 C at 2.23 Å, 3 As at 2.66 Å and 9 Nb (3 at 2.98 and 6 at 3.31 Å) [NbC₃As₃ octahedron, angles 77 to 96°]", "Nb2": "3 C at 2.22 Å, 3 Ge at 2.71 Å and 9 Nb (3 at 2.98 and 6 at 3.31 Å)", "Ge": "6 Nb at 2.71 Å [trigonal prism]", "C": "6 Nb (3 at 2.22 and 3 at 2.23 Å)", "As": "6 Nb at 2.66 Å"}, "shortest_distances_of_other_pairs_Å": {"Ge–Ge": 3.31}, "lowest_mixture_of_other_formulas": [{"formula": "Nb2CAs", "space_group": "P6_3/mmc", "share_of_atoms": 0.5, "formation_energy_eV_per_atom": -0.753, "structure_is_from": "the Materials Project"}, {"formula": "Nb2GeC", "space_group": "P6_3/mmc", "share_of_atoms": 0.5, "formation_energy_eV_per_atom": -0.597, "structure_is_from": "the Materials Project"}], "energy_above_that_mixture_meV_per_atom": 3}, "structure": {"cell": {"a": 3.312, "c": 12.1}, "sites": [["Nb", "2g", 0, 0, 0.347], ["Nb", "2h", "1/3", "2/3", 0.1586], ["Ge", "1a", 0, 0, 0], ["C", "2i", "2/3", "1/3", 0.2517], ["As", "1d", "1/3", "2/3", 0.5]], "relaxed_in": "r²SCAN", "before_relaxation": {"source": "a calculated one from the Open Quantum Materials Database", "space_group": "P-6m2", "cell": {"a": 3.308, "c": 12.296}, "sites": [["Nb", "2g", 0, 0, 0.347], ["Nb", "2h", "1/3", "2/3", 0.1595], ["Ge", "1a", 0, 0, 0], ["C", "2i", "2/3", "1/3", 0.252], ["As", "1d", "1/3", "2/3", 0.5]]}}, "notes_on_the_results": {"notes": ["Through its 3 C and 3 As, Nb1 shares a face with 1 Nb, edges with 9 Nb, and corners with 9 Nb (Nb–C/As–Nb 138 to 179°). Through its 3 C, Nb2 shares edges with 3 Nb, and corners with 9 Nb (Nb–C–Nb 97 to 179°). That count leaves out Ge.", "The formation energy is relative to bcc Nb, diamond Ge, graphite and black As (not its usual form).", "No lower state came from starting with parallel spins."]}, "run_times": {"relaxation_and_ground_state": ["The learned potential PET-MAD, first guess at the structure, which DFT may not use (8 atoms): 13 s on 4 vCPUs (AMD EPYC).", "r²SCAN single point, 5 runs (8 atoms): from 10 s (363 k-points, light settings) to 17 s (900 k-points) on 4 vCPUs (AMD EPYC), summing to 66 s.", "r²SCAN relaxation (8 atoms, 363 k-points, 5 steps): 15 s on 4 vCPUs (AMD EPYC).", "r²SCAN single point with band energies (8 atoms, 576 k-points, bands at 184 k-points): 26 s on 4 vCPUs (AMD EPYC).", "Together these used 8.0 vCPU-minutes."]}}